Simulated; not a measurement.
{"formula": "RbAg2PS4", "space_group": "I-42m", "property": "effective masses", "method": {"name": "r²SCAN without spin–orbit coupling or phonons, as the bare bands' conductivity masses, averaged over each edge's carriers at 300 K", "program": "The DFT code and BoltzTraP2 26.3.1", "known_error": "In our tests against HSE06 with spin–orbit coupling, r²SCAN's mean masses were 8% off for the electrons of 12 semiconductors and 13% off for the holes of nine, which were mostly too light."}, "notes": ["A carrier's mass is the harmonic mean over directions.", "The distance to the next band is the least at one k-point, among the states within 0.1 eV of the edge.", "Coordinates of k are in the reciprocal axes of the conventional cell.", "The remaining notes are on the crystal's structure and ground state.", "r²SCAN puts Cu's and Ag's filled d levels too high, so such a compound's gap is typically 0.6 to 1.1 eV too narrow, and can close."], "structure": {"cell": {"a": 6.675, "c": 8.385}, "sites": [["Rb", "2a", 0, 0, 0], ["Ag", "4d", 0, 0.5, 0.25], ["P", "2b", 0, 0, 0.5], ["S", "8i", 0.1794, 0.1794, 0.361]], "relaxed_in": "r²SCAN", "starting_structure": "a calculated one, made by putting other elements into a structure from the Materials Project or the Crystallography Open Database and relaxing it with the learned potential PET-OMat"}, "values": {"electron_mass_mₑ": 0.27, "electron_masses_by_direction_mₑ": {"in the ab plane": 0.25, "along c": 0.33}, "electron_density_of_states_mass_mₑ": 0.26, "effective_density_of_conduction_states_at_300_K_per_cm3": 3.4e+18, "conduction_bottom_at": "Γ", "distance_to_the_next_conduction_band_eV": 2.0, "hole_mass_mₑ": 0.66, "hole_masses_by_direction_mₑ": {"in the ab plane": 0.67, "along c": 0.65}, "hole_density_of_states_mass_mₑ": 0.64, "effective_density_of_valence_states_at_300_K_per_cm3": 1.3e+19, "valence_top_at": "zone-boundary point k = (0, 0, 1)", "distance_to_the_next_valence_band_eV": 0.79}, "ground_state": {"method": "r²SCAN", "program": "dft", "energy_above_hull_meV_per_atom": 0, "magnetic_order": "none"}, "run_times": {"this_property": ["r²SCAN single point with band energies, 2 runs (8 atoms, 75 k-points): 11 s (bands at 40 k-points) and 13 s (bands at 46 k-points) on 4 vCPUs (Intel Xeon).", "r²SCAN single point with band energies, 4 runs (8 atoms, 75 k-points): from 10 s (bands at 320 k-points) to 15 s (bands at 184 k-points) on 16 vCPUs (Intel Xeon), summing to 51 s.", "BoltzTraP2, band interpolation and Boltzmann transport (8 atoms, 2 bands, 392 irreducible k-points): 14 s on 4 vCPUs (AMD EPYC).", "Together these used 16 vCPU-minutes."]}}